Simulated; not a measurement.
{"material": "amorphous SiO₂/largely crystalline HfO₂ with an oxide layer of 75% V and 25% Sr", "family": "dipole layers between amorphous silica and largely crystalline hafnia", "design": {"dopant": "V", "codopant": "Sr", "share": 25}, "added_cations_1e14_per_cm2": {"Sr": 1.81, "V": 5.44}, "method": "Learned potentials made this structure. NEP89 quenched the two films, and PET-MAD relaxed them, and then, with every mass set to 25 u, melted the middle of the stack at 5000 K, held it at 3200 K for 4.5 ps, cooled it to 1400 K in 9 ps and then to 100 K, and relaxed it. r²SCAN at 500 eV (PAW, Γ point, dipole correction) then relaxed it for up to 12 steps, towards 0.12 eV/Å. Atoms tagged 0 stayed where the potentials put them, and those tagged 2 moved as one body. The undoped stacks' and crystalline oxides' values were calculated beforehand in the DFT code, with the same PAW files. A threshold shift is the vacuum step of a blank, which is the same stack with a layer of HfO₂, less this stack's.", "check_against_measurements": "This method missed its check: for six elements, differences between mean shifts were 0.32 V off, where 0.25 was allowed and predicting no change gives 0.44. That supports a large change's direction, and not its size. The other quantities are unchecked. Measured with Sr alone, in other stacks: the most negative of five caps of unknown dose (Kirsch et al., Applied Physics Letters, 2008), whose shifts were 0.25 to 0.6 V in size (Sivasubramani et al., VLSI Symposium 2007). No measured shift was compared for V.", "limits": "There is no silicon channel, gate metal or fixed charge, and the layer was put at the interface by hand. The potentials have no explicit long-range electrostatics. PET-MAD's energies favour large dipoles more than r²SCAN's do, so it probably exaggerates differences between layers. The slab's free faces can set its gap. The melt's height is fixed by an assumed volume for each oxide, which the added thickness mostly repeats.", "note": "This is one small glass. Its step scatters from glass to glass by 0.6 to 1.2 V, depending on the layer, so only the mean of many is a prediction. A state's shares are as the DFT code divides it among the atoms, and another division would give other shares.", "zero_of_the_shifts": "The blank only adds HfO₂ to HfO₂, which should shift nothing, yet its vacuum step lies 0.26 ± 0.05 V from that of the stack with no layer, for an unknown cause. So the zero of these shifts is unsure by about that much, and those from the blank were mostly more negative than the measured ones.", "threshold_shift_of_all_cells_V": {"mean": -0.378, "standard_error": 0.071, "cells": 126, "mean_from_the_stack_with_no_layer": -0.111}, "r2SCAN": {"vacuum_step_hafnia_less_silica_eV": -0.595, "slab_gap_eV": 2.127, "highest_filled_state_shares": {"O": 0.95, "Si": 0.0, "Hf": 0.05, "V": 0.0, "Sr": 0.0}, "lowest_empty_state_shares": {"O": 0.25, "Si": 0.01, "Hf": 0.01, "V": 0.73, "Sr": 0.0}, "threshold_shift_V": -1.013, "largest_force_left_eV_per_angstrom": 0.064, "dopants": {"Sr": {"effective_coordination_number": 5.14, "oxygen_bond_angstrom": 2.551, "share_of_its_oxygens_on_Si": 0.11, "share_of_its_oxygens_on_Hf": 0.56}, "V": {"effective_coordination_number": 3.75, "oxygen_bond_angstrom": 1.717, "share_of_its_oxygens_on_Si": 0.33, "share_of_its_oxygens_on_Hf": 0.33}}, "Si_O_Si_bridges": 44, "oxygens_on_one_Si": 8, "O_O_bonds": 0}, "structure_from_the_learned_potentials": {"cell_angstrom": [10.5, 10.5, 30.0], "elements": "O O O Si O Si O Si O O O Si Si O Si O Si O O Si O O O Si Si O O O Si Si O Si O Si O Si O Si O Si O O Si O Si O O O O Si O O O O O O O O O O Si O Si O Si O O O O O Si O Hf Hf O Hf O O O O O O Hf O Hf Hf O Hf O Hf O O O O O Hf Hf Hf O O Hf O Hf O O O O Hf Hf O O O Hf O O O Hf O O Hf O O O Hf O O O O O O Hf O Hf O O O Hf O O Hf O O Hf O O O V O O O O O V V O Sr O O O O O V O O O Sr V O V", "tags": "1110100110100011111010010000001110010101011001001011010100111100100011102221121221221211112211121112121211212121221211222122212121112122121212211111111111111111111111111", "positions_angstrom": [[1.463, 3.648, 11.459], [3.547, 2.196, 11.935], [4.526, 0.47, 10.039], [3.048, 6.274, 8.661], [5.629, 5.793, 10.21], [3.704, 4.766, 6.195], [3.866, 1.414, 7.706], [4.273, 0.775, 11.616], [1.8, 0.327, 14.384], [5.513, 8.206, 5.581], [7.734, 6.194, 11.978], [8.765, 9.824, 6.514], [5.03, 0.634, 8.523], [2.208, 0.648, 5.757], [2.324, 8.856, 11.74], [5.668, 0.806, 12.435], [5.634, 7.138, 9.224], [7.768, 1.688, 13.773], [8.549, 1.404, 10.018], [8.962, 6.721, 6.705], [2.486, 5.011, 16.591], [8.94, 5.704, 7.984], [10.147, 10.12, 5.669], [3.717, 6.409, 13.057], [7.987, 1.631, 8.5], [7.657, 6.452, 5.734], [0.04, 3.918, 9.142], [5.44, 9.821, 7.631], [5.764, 9.775, 6.024], [8.961, 4.293, 8.781], [3.414, 9.995, 12.12], [6.314, 0.971, 13.909], [0.683, 0.725, 10.13], [3.611, 1.467, 6.106], [2.461, 5.691, 5.592], [6.271, 6.675, 11.469], [8.666, 0.412, 7.703], [9.04, 2.65, 13.635], [1.766, 6.825, 7.839], [0.844, 9.757, 9.36], [6.324, 6.992, 7.778], [8.12, 4.401, 10.144], [2.664, 3.434, 12.528], [6.371, 1.542, 8.573], [6.106, 6.777, 6.173], [8.852, 3.862, 12.602], [8.414, 3.063, 7.851], [5.112, 5.533, 5.77], [1.951, 8.883, 10.152], [1.471, 6.856, 6.23], [6.315, 8.019, 10.454], [9.781, 9.36, 9.735], [4.819, 0.511, 5.429], [2.885, 7.383, 12.074], [8.879, 8.308, 7.11], [3.477, 4.848, 12.702], [3.632, 4.993, 7.816], [3.628, 3.132, 5.783], [2.232, 5.572, 9.914], [9.115, 3.362, 15.118], [9.615, 0.304, 10.536], [5.302, 6.741, 12.769], [1.202, 9.896, 6.176], [1.726, 8.403, 5.696], [8.764, 5.035, 11.497], [1.096, 9.805, 7.78], [4.09, 7.516, 8.859], [7.354, 10.024, 5.697], [10.253, 5.58, 11.124], [10.404, 1.808, 13.487], [0.919, 4.692, 10.341], [10.402, 6.494, 5.963], [4.129, 9.403, 24.137], [9.386, 9.398, 24.149], [5.276, 0.65, 24.571], [3.139, 9.373, 20.419], [1.732, 4.061, 20.881], [0.35, 2.398, 22.753], [1.763, 9.484, 18.92], [5.602, 5.902, 22.752], [5.272, 4.152, 24.566], [4.507, 2.338, 18.889], [4.125, 5.899, 24.136], [8.132, 2.398, 22.566], [5.744, 0.636, 19.272], [1.467, 0.65, 23.035], [6.99, 4.172, 20.884], [0.526, 7.796, 19.046], [9.766, 2.262, 18.885], [8.342, 6.005, 20.403], [0.353, 9.399, 22.754], [8.127, 5.901, 22.566], [1.752, 0.642, 20.927], [9.501, 4.319, 20.346], [1.786, 2.318, 18.951], [1.462, 7.648, 23.031], [5.662, 4.136, 19.172], [3.167, 2.368, 20.449], [6.984, 7.651, 20.856], [2.836, 0.654, 24.51], [0.484, 0.658, 19.343], [0.029, 7.644, 24.564], [3.029, 5.892, 20.406], [5.272, 7.65, 24.568], [4.235, 4.146, 20.641], [7.014, 0.667, 20.918], [8.09, 0.65, 24.528], [5.652, 7.606, 19.242], [4.126, 2.399, 24.139], [4.276, 0.59, 20.694], [2.875, 5.896, 22.548], [8.166, 5.75, 15.969], [1.463, 4.148, 23.032], [2.881, 9.41, 22.549], [3.286, 6.814, 14.603], [5.607, 9.402, 22.758], [8.367, 2.435, 20.43], [9.773, 9.578, 18.752], [2.832, 4.151, 24.505], [9.384, 2.395, 24.149], [0.347, 5.897, 22.749], [1.722, 7.712, 20.812], [8.087, 7.65, 24.522], [6.717, 4.15, 23.048], [0.029, 4.146, 24.567], [8.591, 8.33, 16.389], [2.879, 2.397, 22.548], [4.441, 5.921, 18.894], [2.833, 7.652, 24.5], [9.54, 0.645, 20.78], [8.427, 9.432, 20.429], [6.225, 7.587, 17.182], [9.381, 5.896, 24.148], [7.071, 9.49, 18.945], [8.086, 4.149, 24.522], [8.136, 9.407, 22.566], [0.572, 3.944, 19.133], [0.033, 0.647, 24.569], [4.217, 7.637, 20.709], [6.721, 0.651, 23.052], [5.429, 2.099, 14.782], [5.606, 2.4, 22.758], [6.716, 7.651, 23.049], [9.191, 6.794, 18.385], [4.531, 9.338, 18.778], [5.498, 3.726, 17.006], [7.925, 7.084, 17.136], [10.207, 4.507, 17.304], [0.561, 1.784, 16.241], [2.147, 3.126, 14.047], [3.255, 1.783, 16.323], [6.418, 10.157, 14.79], [1.958, 6.283, 15.802], [0.078, 10.439, 13.411], [1.005, 9.115, 12.641], [8.353, 0.227, 16.557], [9.749, 9.887, 14.65], [9.583, 7.687, 20.612], [5.798, 0.862, 17.104], [9.349, 0.013, 12.093], [0.386, 5.717, 14.991], [1.83, 1.791, 15.22], [1.514, 7.456, 16.928], [1.39, 5.864, 19.109], [6.969, 5.841, 18.917], [4.681, 9.154, 16.097], [4.958, 2.236, 16.465], [7.008, 2.386, 18.999], [9.637, 4.846, 15.812]]}, "structure_after_r2SCAN": {"cell_angstrom": [10.5, 10.5, 30.0], "elements": "O O O Si O Si O Si O O O Si Si O Si O Si O O Si O O O Si Si O O O Si Si O Si O Si O Si O Si O Si O O Si O Si O O O O Si O O O O O O O O O O Si O Si O Si O O O O O Si O Hf Hf O Hf O O O O O O Hf O Hf Hf O Hf O Hf O O O O O Hf Hf Hf O O Hf O Hf O O O O Hf Hf O O O Hf O O O Hf O O Hf O O O Hf O O O O O O Hf O Hf O O O Hf O O Hf O O Hf O O O V O O O O O V V O Sr O O O O O V O O O Sr V O V", "tags": "1110100110100011111010010000001110010101011001001011010100111100100011102221121221221211112211121112121211212121221211222122212121112122121212211111111111111111111111111", "positions_angstrom": [[1.427, 3.689, 11.479], [3.435, 2.135, 11.93], [4.468, 0.462, 10.004], [3.048, 6.274, 8.661], [5.687, 5.805, 10.184], [3.704, 4.766, 6.195], [3.866, 1.414, 7.706], [4.251, 0.774, 11.579], [1.937, 0.402, 14.23], [5.513, 8.206, 5.581], [7.808, 6.314, 11.906], [8.765, 9.824, 6.514], [5.03, 0.634, 8.523], [2.208, 0.648, 5.757], [2.4, 8.81, 11.68], [5.682, 0.911, 12.292], [5.634, 7.152, 9.214], [7.836, 1.828, 13.445], [8.545, 1.367, 10.015], [8.962, 6.721, 6.705], [2.365, 5.136, 16.464], [8.94, 5.704, 7.984], [10.147, 10.12, 5.669], [3.768, 6.36, 12.952], [7.987, 1.631, 8.5], [7.657, 6.452, 5.734], [0.04, 3.918, 9.142], [5.44, 9.821, 7.631], [5.764, 9.775, 6.024], [8.961, 4.293, 8.781], [3.504, 9.927, 12.094], [6.389, 1.154, 13.724], [0.65, 0.667, 10.16], [3.611, 1.467, 6.106], [2.461, 5.691, 5.592], [6.319, 6.712, 11.429], [8.666, 0.412, 7.703], [9.164, 2.705, 13.486], [1.766, 6.825, 7.839], [0.843, 9.725, 9.353], [6.324, 6.992, 7.778], [8.164, 4.408, 10.173], [2.623, 3.412, 12.539], [6.371, 1.542, 8.573], [6.106, 6.777, 6.173], [9.01, 4.077, 12.654], [8.414, 3.063, 7.851], [5.112, 5.533, 5.77], [1.99, 8.877, 10.104], [1.471, 6.856, 6.23], [6.295, 8.062, 10.427], [9.78, 9.3, 9.681], [4.819, 0.511, 5.429], [2.969, 7.324, 11.926], [8.879, 8.308, 7.11], [3.507, 4.789, 12.666], [3.632, 4.993, 7.816], [3.628, 3.132, 5.783], [2.259, 5.546, 9.899], [9.337, 3.232, 15.033], [9.575, 0.223, 10.509], [5.354, 6.699, 12.725], [1.202, 9.896, 6.176], [1.726, 8.403, 5.696], [8.835, 5.146, 11.464], [1.096, 9.805, 7.78], [4.09, 7.516, 8.859], [7.354, 10.024, 5.697], [10.3, 5.687, 11.024], [10.463, 1.815, 13.144], [0.929, 4.707, 10.321], [10.402, 6.494, 5.963], [4.37, 9.779, 23.735], [9.627, 9.774, 23.747], [5.517, 1.026, 24.169], [3.334, 9.752, 20.016], [1.974, 4.427, 20.493], [0.591, 2.774, 22.351], [1.998, 9.8, 18.466], [5.842, 6.278, 22.35], [5.513, 4.528, 24.164], [4.706, 2.653, 18.422], [4.366, 6.275, 23.735], [8.373, 2.774, 22.164], [5.989, 1.0, 18.948], [1.708, 1.026, 22.633], [7.22, 4.566, 20.493], [0.717, 8.152, 18.648], [10.003, 2.688, 18.524], [8.563, 6.365, 20.01], [0.594, 9.776, 22.352], [8.368, 6.277, 22.164], [1.967, 1.01, 20.451], [9.742, 4.706, 19.994], [2.034, 2.739, 18.526], [1.703, 8.024, 22.629], [5.89, 4.494, 18.8], [3.374, 2.72, 20.042], [7.212, 8.01, 20.453], [3.077, 1.03, 24.108], [0.724, 1.038, 18.772], [0.27, 8.02, 24.162], [3.249, 6.272, 20.023], [5.512, 8.026, 24.166], [4.462, 4.482, 20.225], [7.27, 1.029, 20.541], [8.331, 1.026, 24.126], [5.865, 7.964, 18.877], [4.367, 2.775, 23.737], [4.508, 0.97, 20.327], [3.116, 6.272, 22.146], [8.169, 5.747, 15.668], [1.704, 4.524, 22.63], [3.122, 9.787, 22.148], [3.302, 6.82, 14.451], [5.848, 9.779, 22.356], [8.63, 2.815, 20.047], [9.979, 9.901, 18.312], [3.073, 4.527, 24.104], [9.625, 2.771, 23.747], [0.588, 6.273, 22.347], [1.949, 8.104, 20.42], [8.328, 8.026, 24.121], [6.958, 4.526, 22.646], [0.27, 4.523, 24.165], [8.758, 8.316, 15.854], [3.12, 2.774, 22.146], [4.636, 6.297, 18.511], [3.074, 8.028, 24.098], [9.792, 1.003, 20.288], [8.686, 9.803, 20.042], [6.408, 7.926, 16.822], [9.622, 6.272, 23.746], [7.304, 9.874, 18.564], [8.327, 4.525, 24.12], [8.377, 9.784, 22.165], [0.811, 4.335, 18.762], [0.274, 1.023, 24.168], [4.437, 8.019, 20.328], [6.962, 1.027, 22.65], [5.543, 2.338, 14.549], [5.847, 2.776, 22.357], [6.957, 8.027, 22.647], [9.337, 7.114, 18.017], [4.759, 9.716, 18.411], [5.682, 4.065, 16.633], [8.039, 7.211, 16.751], [10.234, 4.801, 17.012], [0.799, 1.502, 16.384], [2.119, 3.118, 14.075], [3.516, 1.656, 16.1], [6.495, 10.349, 14.615], [1.912, 6.38, 15.56], [0.162, 10.474, 13.239], [1.1, 9.082, 12.597], [8.45, 0.206, 16.368], [9.956, 10.031, 14.574], [9.81, 8.05, 20.224], [6.136, 1.234, 16.81], [9.315, -0.155, 12.05], [0.402, 5.796, 14.668], [1.998, 1.727, 15.235], [1.503, 7.669, 16.559], [1.589, 6.252, 18.773], [7.157, 6.17, 18.515], [4.658, 9.496, 15.883], [5.158, 2.521, 16.266], [7.212, 2.771, 18.669], [9.659, 4.897, 15.502]]}, "run_times": ["melt and quench of 2 cells with the learned potential PET-MAD, 64 runs (169 atoms): 2,301 to 7,429 s each on 4 vCPUs (AMD EPYC, Intel Xeon).", "r²SCAN relaxation, 128 runs (169 atoms): 111 to 795 s each on 16 vCPUs (AMD EPYC, Intel Xeon).", "HSE06 single point, 4 runs (169 atoms): 723 to 1,147 s each on 16 vCPUs (AMD EPYC, Intel Xeon)."]}